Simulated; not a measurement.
{"material": "amorphous Si₅₃B₃₀Al₁₇ oxide", "family": "silicate glasses and oxynitrides", "design": {"base": "Si", "second": "B", "second_percent": 30, "third": "Al", "third_percent": 17, "fourth": null, "fourth_percent": 0, "nitrogen": 0}, "nominal_atomic_percent": {"Al": 6.15, "B": 10.85, "O": 63.83, "Si": 19.17}, "method": "One cell of this glass, which learned potentials quenched from the melt and DFT then relaxed. One cell's values scatter about the glass's. Springs kept the hot anions from pairing. So fast a quench leaves more disorder than a real glass has, and the composition may really crystallise or unmix. VASP then calculated the cells in r²SCAN+rVV10 at one k-point, without spin. A cell counts as relaxed if no force is over 0.15 eV/Å. A learned potential proposes how the ions follow a strain or a field, and directions in which it slides are pinned. That can leave one cell's modulus a fifth too high. The moduli are Voigt's averages, an upper bound. Neighbours are counted within 1.32 times the cation's usual distance to its three nearest anions, and their means are over the cations. The mean bond length averages each kind of bond's median. The formation energy is from the elements' crystals and molecules, whose runs had their own cutoff and k-meshes, with no correction. The electrons' responses are plain r²SCAN's. The spectrum is of independent electrons on a finer mesh, with the empty bands raised by HSE06's shift. Tauc's line is fitted where α is 30,000 to 200,000 per cm, and no gap is given where it ends well below the cells' lowest transitions. The index is at 633 nm, from ε∞ in a finite field, with that spectrum's dispersion.", "check_against_measurements": {"summary": "Against measurements on dense films and bulk glasses of oxides and oxynitrides, this method's mean error, and its root-mean-square error in a change, were: density 1% low and 5% (45 cases); Young's modulus 18% low and 21% (29 cases); index 1% high and 3% (34 cases); dielectric constant κ 3% low and 37% (76 cases); Tauc gap 13% low and 23% (31 cases, and 1 with no value). Over amorphous materials of all sorts, they were 1% high and 2% for 50 bond lengths, and 1% high and 13% for 53 coordination numbers. No formation energy or thermal conductivity was compared.", "properties": {"density": {"bar": "met", "least_change_taken_as_resolved": "12%"}, "Young's modulus": {"bar": "missed, with an error in a change of 21% (23% among films), against a bar of 11% and 64% for predicting no change", "least_change_taken_as_resolved": "26%"}, "refractive index": {"bar": "missed, with an error in a change of 4.1% among films, against a bar of 3.5% and 19% for predicting no change", "least_change_taken_as_resolved": "7%"}, "dielectric constant κ": {"bar": "missed, with an error in a change of 37% (45% among films), against a bar of 15% and 90% for predicting no change", "least_change_taken_as_resolved": "57%"}, "Tauc gap": {"bar": "missed, with an error in a change of 23%, against a bar of 9% and 39% for predicting no change", "least_change_taken_as_resolved": "26%"}, "mean bond length": {"bar": "missed, with an error in a change of 2.7% among films, against a bar of 2% and 22% for predicting no change", "least_change_taken_as_resolved": "4%"}, "mean coordination number": {"bar": "missed, with an error in a change of 13% (15% among films), against a bar of 10% and 69% for predicting no change", "least_change_taken_as_resolved": "17%"}}}, "atoms_in_the_cell": {"Al": 7, "B": 11, "O": 65, "Si": 19}, "density_g_per_cm3": 2.12, "youngs_modulus_gpa": 56.385, "mean_coordination": 3.73, "mean_bond_length_angstrom": 1.586, "formation_energy_ev_per_atom": -2.859, "static_dielectric_constant": 4.001, "refractive_index": 1.468, "tauc_gap_ev": 7.436, "bulk_modulus_gpa": 37.273, "shear_modulus_gpa": 22.592, "electronic_dielectric_constant": 2.131, "hse06_gap_between_levels_at_gamma_ev": 6.477, "failures": [], "structure_from_the_learned_potential": {"cubic_cell_side_angstrom": 11.395, "positions_angstrom": {"Al": [[10.522, 0.803, 10.869], [0.312, 4.247, 0.541], [4.186, 10.725, 3.957], [11.201, 5.16, 8.831], [7.995, 2.451, 2.932], [1.568, 0.031, 0.298], [5.4, 8.384, 4.048]], "B": [[5.117, 5.741, 3.066], [3.036, 2.881, 8.718], [2.582, 8.478, 5.064], [4.976, 4.066, 5.113], [11.069, 5.279, 4.39], [1.5, 0.89, 9.09], [3.574, 2.174, 0.911], [11.24, 8.28, 1.103], [2.207, 4.939, 9.871], [9.68, 4.807, 2.423], [1.584, 9.142, 2.934]], "O": [[0.888, 4.511, 10.194], [9.063, 11.356, 11.007], [2.232, 9.886, 11.35], [5.171, 7.072, 2.996], [8.705, 4.087, 2.919], [3.066, 0.642, 3.738], [11.062, 3.957, 4.762], [11.377, 0.384, 1.085], [2.337, 7.573, 6.043], [7.5, 1.69, 4.42], [4.515, 2.836, 4.687], [1.987, 3.026, 4.172], [7.309, 8.773, 1.32], [10.346, 2.437, 10.294], [9.918, 8.558, 0.947], [7.223, 8.882, 7.702], [0.495, 7.428, 0.251], [0.579, 1.842, 6.055], [6.283, 1.727, 6.803], [2.787, 9.711, 2.452], [2.986, 7.547, 1.103], [0.188, 6.253, 5.187], [1.537, 5.265, 1.253], [2.586, 6.13, 10.393], [8.26, 8.543, 10.209], [10.546, 5.598, 3.143], [4.762, 9.391, 0.541], [1.449, 0.286, 7.885], [5.041, 5.151, 4.302], [5.372, 4.185, 6.398], [5.312, 0.14, 4.949], [9.575, 9.764, 8.304], [6.523, 2.69, 2.01], [11.3, 1.461, 3.65], [10.799, 3.746, 7.961], [0.268, 2.839, 1.489], [0.867, 6.065, 7.807], [8.426, 2.826, 8.553], [3.904, 2.416, 7.796], [7.767, 4.259, 10.727], [6.619, 8.481, 5.181], [9.876, 5.661, 9.851], [1.521, 8.832, 4.251], [2.173, 2.028, 9.374], [5.127, 5.008, 1.889], [9.095, 8.89, 5.855], [9.255, 1.621, 2.01], [7.076, 1.771, 10.576], [3.841, 9.056, 4.788], [11.37, 8.275, 6.943], [0.743, 0.353, 10.142], [2.768, 1.196, 0.642], [3.014, 4.209, 9.068], [8.229, 6.555, 0.434], [6.002, 3.481, 8.847], [0.52, 8.921, 2.128], [7.543, 10.935, 6.033], [3.808, 2.661, 2.268], [9.984, 4.815, 0.944], [6.617, 11.194, 0.731], [7.176, 10.768, 9.466], [10.377, 1.148, 8.032], [10.983, 10.73, 6.248], [4.488, 2.911, 0.193], [5.497, 9.859, 2.923]], "Si": [[8.068, 9.513, 8.926], [3.232, 9.126, 0.928], [0.121, 0.638, 6.998], [0.834, 6.99, 6.499], [3.315, 2.205, 3.827], [10.842, 1.607, 2.113], [5.244, 3.45, 1.579], [7.316, 3.088, 9.685], [8.929, 5.318, 11.084], [6.665, 0.81, 5.489], [10.007, 2.587, 8.692], [1.901, 6.58, 0.423], [8.458, 8.149, 0.357], [7.496, 0.24, 10.807], [5.424, 2.922, 7.437], [6.086, 9.816, 1.371], [7.547, 9.314, 6.152], [10.248, 9.406, 6.847], [0.501, 2.59, 4.649]]}}, "structure_relaxed_by_dft": {"cubic_cell_side_angstrom": 11.38, "positions_angstrom": {"Al": [[10.51, 0.795, 10.855], [0.318, 4.23, 0.55], [4.172, 10.719, 3.949], [11.189, 5.153, 8.826], [7.979, 2.442, 2.93], [1.563, 0.016, 0.298], [5.39, 8.382, 4.038]], "B": [[5.118, 5.748, 3.05], [3.019, 2.878, 8.695], [2.58, 8.47, 5.056], [4.991, 4.077, 5.103], [11.051, 5.277, 4.384], [1.488, 0.878, 9.073], [3.572, 2.157, 0.891], [11.223, 8.277, 1.117], [2.208, 4.936, 9.868], [9.665, 4.798, 2.413], [1.579, 9.164, 2.938]], "O": [[0.882, 4.507, 10.195], [9.053, 11.333, 10.996], [2.226, 9.857, 11.337], [5.144, 7.081, 2.978], [8.69, 4.073, 2.9], [3.056, 0.653, 3.734], [11.045, 3.951, 4.746], [11.363, 0.371, 1.087], [2.343, 7.551, 6.024], [7.488, 1.69, 4.421], [4.513, 2.854, 4.671], [1.988, 3.045, 4.153], [7.304, 8.767, 1.323], [10.327, 2.423, 10.272], [9.907, 8.567, 0.949], [7.222, 8.859, 7.692], [0.483, 7.392, 0.288], [0.605, 1.848, 6.051], [6.275, 1.722, 6.805], [2.792, 9.724, 2.454], [2.968, 7.535, 1.144], [0.188, 6.244, 5.186], [1.548, 5.23, 1.274], [2.586, 6.122, 10.408], [8.26, 8.533, 10.197], [10.526, 5.596, 3.135], [4.76, 9.362, 0.545], [1.427, 0.265, 7.872], [5.091, 5.157, 4.289], [5.375, 4.185, 6.396], [5.304, 0.143, 4.94], [9.569, 9.761, 8.284], [6.51, 2.681, 2.007], [11.305, 1.447, 3.655], [10.796, 3.741, 7.951], [0.252, 2.82, 1.494], [0.87, 6.062, 7.807], [8.41, 2.846, 8.539], [3.887, 2.414, 7.768], [7.746, 4.259, 10.726], [6.614, 8.464, 5.166], [9.855, 5.654, 9.831], [1.515, 8.849, 4.258], [2.153, 2.024, 9.346], [5.111, 5.003, 1.878], [9.09, 8.868, 5.84], [9.233, 1.585, 2.034], [7.076, 1.774, 10.563], [3.836, 9.05, 4.775], [11.375, 8.277, 6.933], [0.736, 0.346, 10.131], [2.77, 1.175, 0.631], [3.005, 4.205, 9.056], [8.232, 6.55, 0.449], [5.978, 3.472, 8.847], [0.524, 8.933, 2.128], [7.536, 10.915, 6.032], [3.809, 2.651, 2.255], [9.977, 4.796, 0.935], [6.598, 11.185, 0.725], [7.167, 10.754, 9.451], [10.348, 1.151, 7.996], [10.959, 10.726, 6.211], [4.483, 2.907, 0.176], [5.486, 9.859, 2.921]], "Si": [[8.066, 9.501, 8.914], [3.23, 9.107, 0.936], [0.116, 0.64, 6.973], [0.841, 6.98, 6.494], [3.315, 2.216, 3.818], [10.821, 1.582, 2.123], [5.234, 3.444, 1.568], [7.301, 3.094, 9.677], [8.919, 5.312, 11.073], [6.656, 0.806, 5.489], [9.989, 2.586, 8.671], [1.896, 6.558, 0.456], [8.455, 8.145, 0.362], [7.486, 0.241, 10.794], [5.412, 2.918, 7.431], [6.081, 9.806, 1.373], [7.542, 9.294, 6.141], [10.245, 9.398, 6.825], [0.511, 2.592, 4.644]]}}, "run_times": ["melt and quench on the learned potential PET-MAD-S 1.6 (with VASP's single points, to correct its pressure), 5 runs (97 to 102 atoms): 5,154 to 6,403 s each on 4 vCPUs (AMD EPYC).", "r²SCAN+rVV10 relaxation in VASP, 6 runs (97 to 102 atoms): 203 to 426 s each on 16 vCPUs (AMD EPYC, Intel Xeon).", "r²SCAN response to a field in VASP, 4 runs (97 to 102 atoms): 611 to 1,611 s each on 16 vCPUs (AMD EPYC, Intel Xeon).", "r²SCAN response to a field in VASP (again, by damped steps, as the Born charges had missed their sum rule), 4 runs (97 to 102 atoms): 1,085 to 2,347 s each on 16 vCPUs (AMD EPYC, Intel Xeon).", "r²SCAN+rVV10 force constants in VASP, 4 runs (97 to 102 atoms): 500 to 812 s each on 16 vCPUs (AMD EPYC).", "r²SCAN+rVV10 elastic constants in VASP, 6 runs (97 to 102 atoms): 584 to 1,267 s each on 16 vCPUs (AMD EPYC, Intel Xeon).", "HSE06 levels in VASP, 4 runs (97 to 102 atoms): 117 to 167 s each on 16 vCPUs (AMD EPYC, Intel Xeon).", "r²SCAN optical spectrum in VASP, 4 runs (97 to 102 atoms): 427 to 579 s each on 16 vCPUs (AMD EPYC, Intel Xeon).", "melt and quench on the learned potential PET-MAD-S 1.6 (102 atoms): 4,492 s on 4 vCPUs (AMD EPYC)."]}